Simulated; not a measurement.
{"formula": "MgRh2Ir", "space_group": "Imm2", "property": "relaxed structure and formation energy", "method": {"name": "r²SCAN", "program": "dft", "known_error": "On alloys and other crystals with few anions or none in our tests, it missed measured formation enthalpies by 0.05 eV per atom and volumes by 1.5% on average. Its competing phases and elements may have used one too. Put on one zero, their energies agreed within 0.13 meV per atom in nine of ten, but about one magnetic run in fifty ended in another state."}, "notes": ["A learned potential took the relaxation's first steps, and DFT finished it. No distortion of lower symmetry was looked for, except any that an order of spins or orbitals brings, so the crystal may be unstable against one.", "The values with spin–orbit coupling rest on a further run, with no atom moved. All the others leave it out.", "The hull is built from a list of measured and predicted phases of these elements, in the same method. Most of those were relaxed by a learned potential and then loosely by DFT, which in a few left the potential's cell as it was.", "In our tests the cohesive energies of 22 transition metals missed by 0.4 eV per atom on average, and a compound carries its elements' errors in proportion.", "The states at the Fermi level are averaged over about 0.1 eV.", "The formation energy is relative to hcp Mg, fcc Rh and fcc Ir."], "structure": {"cell": {"a": 2.746, "b": 8.715, "c": 4.752}, "sites": [["Mg", "2a", 0, 0, 0], ["Rh", "4d", 0, 0.2449, 0.3238], ["Ir", "2b", 0, 0.5, 0.0134]], "relaxed_in": "r²SCAN", "before_relaxation": {"source": "a calculated one from the Open Quantum Materials Database", "space_group": "Imm2", "cell": {"a": 2.768, "b": 8.779, "c": 4.79}, "sites": [["Mg", "2a", 0, 0, 0], ["Rh", "4d", 0, 0.2444, 0.3263], ["Ir", "2b", 0, 0.5, 0.0145]]}}, "values": {"formation_energy_eV_per_atom": -0.271, "energy_above_hull_meV_per_atom": 7, "cohesive_energy_eV_per_atom": 5.2, "band_gap_eV": 0.0, "states_at_fermi_level_per_eV_per_atom": 0.56, "unenhanced_sommerfeld_coefficient_mJ_per_K2_per_mol_of_atoms": 1.32, "density_g_per_cm3": 12.34, "volume_Å3_per_atom": 14.21, "magnetic_order": "none", "formation_energy_with_spin_orbit_eV_per_atom": -0.271, "band_gap_with_spin_orbit_eV": 0.0, "states_at_fermi_level_with_spin_orbit_per_eV_per_atom": 0.58, "dimensions_of_bonding": 3, "is_polar": true, "nearest_neighbours_Å": {"Mg–Rh": 2.63, "Rh–Ir": 2.67}, "neighbours": {"Mg": "6 Rh (2 at 2.63 and 4 at 2.74 Å), 4 Ir (2 at 2.69 and 2 at 2.80 Å) and 2 Mg at 2.75 Å [anticuboctahedron]", "Rh": "3 Mg (1 at 2.63 and 2 at 2.74 Å), 3 Ir (1 at 2.67 and 2 at 2.69 Å) and 6 Rh at 2.75 Å [anticuboctahedron]", "Ir": "6 Rh (2 at 2.67 and 4 at 2.69 Å), 4 Mg (2 at 2.69 and 2 at 2.80 Å) and 2 Ir at 2.75 Å [anticuboctahedron]"}, "lowest_mixture_of_other_formulas": [{"formula": "MgRh6Ir", "space_group": "Fm-3m", "share_of_atoms": 0.4, "formation_energy_eV_per_atom": -0.177, "structure_is_by_analogy": true}, {"formula": "MgRhIr2", "space_group": "Imm2", "share_of_atoms": 0.4, "formation_energy_eV_per_atom": -0.285, "structure_is_from": "OQMD"}, {"formula": "MgRh", "space_group": "Pm-3m", "share_of_atoms": 0.2, "formation_energy_eV_per_atom": -0.467, "structure_is_from": "the Materials Project"}], "energy_above_that_mixture_meV_per_atom": 7}, "notes_on_the_results": {"notes": ["Another structure of this formula, one from Alexandria in space group Cmmm, lies 10 meV per atom above the crystal.", "The relaxed crystal is itself among the listed phases, one from OQMD.", "No lower state came from starting with parallel or opposed spins."]}, "run_times": {"relaxation_and_ground_state": ["The learned potential PET-MAD, first guess at the structure, which DFT may not use (4 atoms): 13 s on 4 vCPUs (AMD EPYC).", "r²SCAN single point, 11 runs: from 8 s (4 atoms, 640 k-points, light settings) to 34 s (8 atoms, 320 k-points, spin-polarised, light settings) on 4 vCPUs (AMD EPYC), summing to 3.0 min.", "r²SCAN single point (8 atoms, 384 k-points, spin-polarised, light settings): 14 s on 16 vCPUs (AMD EPYC).", "r²SCAN relaxation (4 atoms, 648 k-points, 5 steps): 21 s on 4 vCPUs (AMD EPYC).", "r²SCAN relaxation (4 atoms, 3,888 k-points, 5 steps): 21 s on 16 vCPUs (AMD EPYC).", "r²SCAN single point with band energies (4 atoms, 768 k-points, bands at 588 k-points): 21 s on 4 vCPUs (AMD EPYC).", "r²SCAN single point with density of states (4 atoms, 3,087 k-points): 34 s on 4 vCPUs (AMD EPYC).", "r²SCAN+SOC single point with density of states (4 atoms, 3,087 k-points): 40 s on 16 vCPUs (AMD EPYC).", "Together these used 38 vCPU-minutes."]}}